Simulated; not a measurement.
{"material": "amorphous Al₀.₅Ti₀.₅O₁.₅N₀.₁₇ on GaN", "family": "amorphous insulators on GaN and silicon carbide", "design": {"channel": "GaN", "host": "Al", "guest": "Ti", "share": 0.5, "nitrogen": 0.1}, "what": "one periodic stack of amorphous Al₀.₅Ti₀.₅O₁.₅N₀.₁₇ and GaN(0001), with two interfaces", "formula": "Al22Ga120Ti22H18N128O74", "method": "Quenched from the melt with the learned potential PET-MAD, and partly relaxed in r²SCAN with the channel's inner planes held. The barriers use this stack's line-up, HSE06 edges for the channel, and dielectric-dependent PBE0 edges for the vibrating glass. The channel is two mirrored halves, whose backs are capped with hydrogen and face each other across a gap.", "check_against_measurements": {"summary": "Barriers for holes were compared with 18 photoemission values from three groups, mostly of simple oxides on GaN. A change of insulator within one group's values was 0.63 eV off, against 1.03 eV for predicting no change, but among the metal oxides alone it was hardly better than predicting no change. Barriers for electrons failed the same check (1.6 eV off, no better than no change), and oxynitrides, the interface's own dipole and the other properties are unchecked.", "properties": {"barrier for holes": {"bar": "missed, with an error in a change of 0.63 eV, where 0.5 was allowed and predicting no change gives 1.03", "least_change_taken_as_resolved": "0.65 eV"}}, "failed": {"barrier for electrons": "an error in a change of 1.63 eV, against a bar of 0.50 and 1.60 for predicting no change"}}, "known_limit": "Against 12 measured cases on GaN and SiC, ten of this method's conduction edges were within about 0.8 eV, as often high as low. MgO's was about 3 eV too low, and that of an oxide of Al and Ti 1.5 eV too high. So a change in the barrier for electrons between insulators was no better than predicting none.", "caveats": ["By our own rule, a cell is partly crystallised if its cations' strongest Bragg peak is over half a perfect crystal's. Glassy ones have 0.15 to 0.4 of it, and some lie between.", "The hybrid's gaps of these glasses can miss those of real films by about 2 eV either way. Silica's is 9.9 eV against a measured 8.9 (Afanas'ev and Stesmans, 2000), and MgO's barriers on GaN are 2.3 eV for holes and 0.1 for electrons, against a measured 1.2 and 2.8 (Supardan and colleagues, 2019)."], "why_null": "On GaN, this method put the conduction edge about 3 eV too low for MgO, and 1.5 eV too high for an oxide of Al and Ti, so it gives no barrier for electrons for insulators like those.", "against_photoemission": "This very pair wasn't compared. In the check's Al₀.₆₄Ti₀.₃₆O₁.₆₈ on GaN, the insulator's conduction edge over the channel's valence edge is 1.55 eV above one group's measured value, and the barrier for holes is 0.66 eV above one group's measured value. Nitrogen moves the valence edge, and this design may miss by another amount.", "quench_ps": 13.8, "partly_crystallised": false, "strongest_bragg_peak_of_the_cations": 0.169, "barriers_ev": {"electrons": null, "holes": 0.822}, "r2scan_gap_at_one_k_point_ev": 2.09, "largest_force_left_ev_angstrom": 0.591, "structure_from_learned_potential": {"lattice_angstrom": [[9.567, 5.524, 0.0], [-9.567, 5.524, 0.0], [0.0, 0.0, 45.198]], "sites_fractional": [["Ga", 0.9976, 0.4991, 0.6216], ["Ga", 0.1648, 0.83, 0.6206], ["Ga", 0.0025, 0.0023, 0.6194], ["Ga", 0.1687, 0.3324, 0.6198], ["Ga", 0.3338, 0.6669, 0.6199], ["Ga", 0.3415, 0.1675, 0.6249], ["Ga", 0.5031, 0.5036, 0.6202], ["Ga", 0.6671, 0.8344, 0.6197], ["Ga", 0.4933, 0.9963, 0.6224], ["Ga", 0.6651, 0.339, 0.6195], ["Ga", 0.8336, 0.6675, 0.6195], ["Ga", 0.835, 0.1672, 0.6197], ["N", 0.1651, 0.6627, 0.6066], ["N", 0.3301, 0.9984, 0.607], ["N", 0.1732, 0.1662, 0.6074], ["N", 0.3344, 0.5, 0.6067], ["N", 0.5012, 0.8351, 0.6065], ["N", 0.4976, 0.3349, 0.6063], ["N", 0.6689, 0.6692, 0.6055], ["N", 0.8339, 0.0015, 0.606], ["N", 0.6639, 0.1667, 0.609], ["N", 0.8353, 0.5019, 0.6057], ["N", 0.0009, 0.8348, 0.6064], ["N", 0.0016, 0.3353, 0.6065], ["Ga", 0.1662, 0.6659, 0.5634], ["Ga", 0.3328, 0.0004, 0.564], ["Ga", 0.1688, 0.1664, 0.5639], ["Ga", 0.3337, 0.5001, 0.5633], ["Ga", 0.5001, 0.834, 0.5634], ["Ga", 0.4986, 0.333, 0.5634], ["Ga", 0.667, 0.6668, 0.5628], ["Ga", 0.8334, 1.0, 0.5629], ["Ga", 0.6655, 0.1662, 0.564], ["Ga", 0.834, 0.5005, 0.5629], ["Ga", 0.0005, 0.8335, 0.5632], ["Ga", 0.0006, 0.3344, 0.5633], ["N", 0.0, 0.5, 0.5491], ["N", 0.1667, 0.8333, 0.5491], ["N", 0.0, 0.0, 0.5491], ["N", 0.1667, 0.3333, 0.5491], ["N", 0.3333, 0.6667, 0.5491], ["N", 0.3333, 0.1667, 0.5491], ["N", 0.5, 0.5, 0.5491], ["N", 0.6667, 0.8333, 0.5491], ["N", 0.5, 0.0, 0.5491], ["N", 0.6667, 0.3333, 0.5491], ["N", 0.8333, 0.6667, 0.5491], ["N", 0.8333, 0.1667, 0.5491], ["Ga", 0.0, 0.5, 0.5058], ["Ga", 0.1667, 0.8333, 0.5058], ["Ga", 0.0, 0.0, 0.5058], ["Ga", 0.1667, 0.3333, 0.5058], ["Ga", 0.3333, 0.6667, 0.5058], ["Ga", 0.3333, 0.1667, 0.5058], ["Ga", 0.5, 0.5, 0.5058], ["Ga", 0.6667, 0.8333, 0.5058], ["Ga", 0.5, 0.0, 0.5058], ["Ga", 0.6667, 0.3333, 0.5058], ["Ga", 0.8333, 0.6667, 0.5058], ["Ga", 0.8333, 0.1667, 0.5058], ["N", 0.1667, 0.6667, 0.4917], ["N", 0.3333, 1.0, 0.4917], ["N", 0.1667, 0.1667, 0.4917], ["N", 0.3333, 0.5, 0.4917], ["N", 0.5, 0.8333, 0.4917], ["N", 0.5, 0.3333, 0.4917], ["N", 0.6667, 0.6667, 0.4917], ["N", 0.8333, 1.0, 0.4917], ["N", 0.6667, 0.1667, 0.4917], ["N", 0.8333, 0.5, 0.4917], ["N", 0.0, 0.8333, 0.4917], ["N", 1.0, 0.3333, 0.4917], ["Ga", 0.1667, 0.6667, 0.4484], ["Ga", 0.3333, 1.0, 0.4484], ["Ga", 0.1667, 0.1667, 0.4484], ["Ga", 0.3333, 0.5, 0.4484], ["Ga", 0.5, 0.8333, 0.4484], ["Ga", 0.5, 0.3333, 0.4484], ["Ga", 0.6667, 0.6667, 0.4484], ["Ga", 0.8333, 1.0, 0.4484], ["Ga", 0.6667, 0.1667, 0.4484], ["Ga", 0.8333, 0.5, 0.4484], ["Ga", 0.0, 0.8333, 0.4484], ["Ga", 1.0, 0.3333, 0.4484], ["N", 0.0, 0.5, 0.4342], ["N", 0.1667, 0.8333, 0.4342], ["N", 0.0, 0.0, 0.4342], ["N", 0.1667, 0.3333, 0.4342], ["N", 0.3333, 0.6667, 0.4342], ["N", 0.3333, 0.1667, 0.4342], ["N", 0.5, 0.5, 0.4342], ["N", 0.6667, 0.8333, 0.4342], ["N", 0.5, 0.0, 0.4342], ["N", 0.6667, 0.3333, 0.4342], ["N", 0.8333, 0.6667, 0.4342], ["N", 0.8333, 0.1667, 0.4342], ["Ga", 0.0, 0.5, 0.3909], ["Ga", 0.1667, 0.8333, 0.3909], ["Ga", 0.0, 0.0, 0.3909], ["Ga", 0.1667, 0.3333, 0.3909], ["Ga", 0.3333, 0.6667, 0.3909], ["Ga", 0.3333, 0.1667, 0.3909], ["Ga", 0.5, 0.5, 0.3909], ["Ga", 0.6667, 0.8333, 0.3909], ["Ga", 0.5, 0.0, 0.3909], ["Ga", 0.6667, 0.3333, 0.3909], ["Ga", 0.8333, 0.6667, 0.3909], ["Ga", 0.8333, 0.1667, 0.3909], ["N", 0.1667, 0.6667, 0.3768], ["N", 0.3333, 1.0, 0.3768], ["N", 0.1667, 0.1667, 0.3768], ["N", 0.3333, 0.5, 0.3768], ["N", 0.5, 0.8333, 0.3768], ["N", 0.5, 0.3333, 0.3768], ["N", 0.6667, 0.6667, 0.3768], ["N", 0.8333, 1.0, 0.3768], ["N", 0.6667, 0.1667, 0.3768], ["N", 0.8333, 0.5, 0.3768], ["N", 0.0, 0.8333, 0.3768], ["N", 1.0, 0.3333, 0.3768], ["H", 0.3333, 1.0, 0.3542], ["H", 0.1667, 0.1667, 0.3542], ["H", 0.3333, 0.5, 0.3542], ["H", 0.5, 0.8333, 0.3542], ["H", 0.6667, 0.6667, 0.3542], ["H", 0.6667, 0.1667, 0.3542], ["H", 0.8333, 0.5, 0.3542], ["H", 0.0, 0.8333, 0.3542], ["H", 1.0, 0.3333, 0.3542], ["Ga", 0.0011, 0.4929, 0.0001], ["Ga", 0.1712, 0.8321, 0.0006], ["Ga", 0.9997, 0.9971, 0.0069], ["Ga", 0.1626, 0.3272, 0.0007], ["Ga", 0.3315, 0.6627, 0.9997], ["Ga", 0.3342, 0.1603, 0.9988], ["Ga", 0.4922, 0.491, 0.9997], ["Ga", 0.6582, 0.8241, 0.9973], ["Ga", 0.5013, 0.0013, 0.0017], ["Ga", 0.6788, 0.3374, 0.9956], ["Ga", 0.8306, 0.672, 0.9991], ["Ga", 0.8297, 0.1609, 0.9996], ["N", 0.1654, 0.6625, 0.014], ["N", 0.3339, 0.9978, 0.0153], ["N", 0.1686, 0.1636, 0.0149], ["N", 0.3275, 0.4952, 0.0147], ["N", 0.4969, 0.8308, 0.0141], ["N", 0.5043, 0.3289, 0.012], ["N", 0.6587, 0.6602, 0.0138], ["N", 0.8288, 0.9913, 0.0137], ["N", 0.6684, 0.1687, 0.0141], ["N", 0.8394, 0.5079, 0.0129], ["N", 0.004, 0.8319, 0.0143], ["N", 0.9952, 0.3249, 0.0147], ["Ga", 0.1668, 0.6658, 0.0573], ["Ga", 0.3337, 0.0001, 0.0578], ["Ga", 0.1688, 0.1679, 0.0583], ["Ga", 0.3331, 0.4999, 0.0575], ["Ga", 0.4996, 0.8328, 0.0572], ["Ga", 0.5018, 0.3329, 0.056], ["Ga", 0.6652, 0.6659, 0.0569], ["Ga", 0.8308, 0.9987, 0.0577], ["Ga", 0.6671, 0.1682, 0.0571], ["Ga", 0.8337, 0.5007, 0.0565], ["Ga", 0.0005, 0.8313, 0.0582], ["Ga", 0.9992, 0.3322, 0.0576], ["N", 0.0, 0.5, 0.0716], ["N", 0.1667, 0.8333, 0.0716], ["N", 0.0, 0.0, 0.0716], ["N", 0.1667, 0.3333, 0.0716], ["N", 0.3333, 0.6667, 0.0716], ["N", 0.3333, 0.1667, 0.0716], ["N", 0.5, 0.5, 0.0716], ["N", 0.6667, 0.8333, 0.0716], ["N", 0.5, 0.0, 0.0716], ["N", 0.6667, 0.3333, 0.0716], ["N", 0.8333, 0.6667, 0.0716], ["N", 0.8333, 0.1667, 0.0716], ["Ga", 0.0, 0.5, 0.1149], ["Ga", 0.1667, 0.8333, 0.1149], ["Ga", 0.0, 0.0, 0.1149], ["Ga", 0.1667, 0.3333, 0.1149], ["Ga", 0.3333, 0.6667, 0.1149], ["Ga", 0.3333, 0.1667, 0.1149], ["Ga", 0.5, 0.5, 0.1149], ["Ga", 0.6667, 0.8333, 0.1149], ["Ga", 0.5, 0.0, 0.1149], ["Ga", 0.6667, 0.3333, 0.1149], ["Ga", 0.8333, 0.6667, 0.1149], ["Ga", 0.8333, 0.1667, 0.1149], ["N", 0.1667, 0.6667, 0.1291], ["N", 0.3333, 1.0, 0.1291], ["N", 0.1667, 0.1667, 0.1291], ["N", 0.3333, 0.5, 0.1291], ["N", 0.5, 0.8333, 0.1291], ["N", 0.5, 0.3333, 0.1291], ["N", 0.6667, 0.6667, 0.1291], ["N", 0.8333, 1.0, 0.1291], ["N", 0.6667, 0.1667, 0.1291], ["N", 0.8333, 0.5, 0.1291], ["N", 0.0, 0.8333, 0.1291], ["N", 1.0, 0.3333, 0.1291], ["Ga", 0.1667, 0.6667, 0.1724], ["Ga", 0.3333, 1.0, 0.1724], ["Ga", 0.1667, 0.1667, 0.1724], ["Ga", 0.3333, 0.5, 0.1724], ["Ga", 0.5, 0.8333, 0.1724], ["Ga", 0.5, 0.3333, 0.1724], ["Ga", 0.6667, 0.6667, 0.1724], ["Ga", 0.8333, 1.0, 0.1724], ["Ga", 0.6667, 0.1667, 0.1724], ["Ga", 0.8333, 0.5, 0.1724], ["Ga", 0.0, 0.8333, 0.1724], ["Ga", 1.0, 0.3333, 0.1724], ["N", 0.0, 0.5, 0.1865], ["N", 0.1667, 0.8333, 0.1865], ["N", 0.0, 0.0, 0.1865], ["N", 0.1667, 0.3333, 0.1865], ["N", 0.3333, 0.6667, 0.1865], ["N", 0.3333, 0.1667, 0.1865], ["N", 0.5, 0.5, 0.1865], ["N", 0.6667, 0.8333, 0.1865], ["N", 0.5, 0.0, 0.1865], ["N", 0.6667, 0.3333, 0.1865], ["N", 0.8333, 0.6667, 0.1865], ["N", 0.8333, 0.1667, 0.1865], ["Ga", 0.0, 0.5, 0.2298], ["Ga", 0.1667, 0.8333, 0.2298], ["Ga", 0.0, 0.0, 0.2298], ["Ga", 0.1667, 0.3333, 0.2298], ["Ga", 0.3333, 0.6667, 0.2298], ["Ga", 0.3333, 0.1667, 0.2298], ["Ga", 0.5, 0.5, 0.2298], ["Ga", 0.6667, 0.8333, 0.2298], ["Ga", 0.5, 0.0, 0.2298], ["Ga", 0.6667, 0.3333, 0.2298], ["Ga", 0.8333, 0.6667, 0.2298], ["Ga", 0.8333, 0.1667, 0.2298], ["N", 0.1667, 0.6667, 0.244], ["N", 0.3333, 1.0, 0.244], ["N", 0.1667, 0.1667, 0.244], ["N", 0.3333, 0.5, 0.244], ["N", 0.5, 0.8333, 0.244], ["N", 0.5, 0.3333, 0.244], ["N", 0.6667, 0.6667, 0.244], ["N", 0.8333, 1.0, 0.244], ["N", 0.6667, 0.1667, 0.244], ["N", 0.8333, 0.5, 0.244], ["N", 0.0, 0.8333, 0.244], ["N", 1.0, 0.3333, 0.244], ["H", 0.3333, 1.0, 0.2666], ["H", 0.1667, 0.1667, 0.2666], ["H", 0.3333, 0.5, 0.2666], ["H", 0.5, 0.8333, 0.2666], ["H", 0.6667, 0.6667, 0.2666], ["H", 0.6667, 0.1667, 0.2666], ["H", 0.8333, 0.5, 0.2666], ["H", 0.0, 0.8333, 0.2666], ["H", 1.0, 0.3333, 0.2666], ["Ti", 0.4824, 0.1702, 0.7], ["O", 0.032, 0.4709, 0.96], ["Al", 0.433, 0.5956, 0.9382], ["O", 0.9473, 0.3492, 0.9105], ["Al", 0.9901, 0.6561, 0.683], ["N", 0.3461, 0.2612, 0.8546], ["O", 0.3029, 0.6646, 0.7573], ["Al", 0.7801, 0.0828, 0.7778], ["O", 0.5066, 0.0204, 0.96], ["O", 0.6766, 0.7353, 0.8309], ["O", 0.3947, 0.5356, 0.709], ["O", 0.5491, 0.1514, 0.8527], ["Ti", 0.4985, 0.6768, 0.8414], ["Ti", 0.354, 0.0009, 0.9381], ["Ti", 0.7271, 0.8307, 0.7402], ["Ti", 0.1085, 0.8372, 0.8481], ["Al", 0.7886, 0.5028, 0.8458], ["O", 0.4502, 0.2287, 0.7973], ["Al", 0.0825, 0.8333, 0.7844], ["O", 0.3849, 0.0687, 0.8992], ["O", 0.9636, 0.8026, 0.8129], ["O", 0.2275, 0.9571, 0.8086], ["Ti", 0.656, 0.9933, 0.9396], ["O", 0.8448, 0.6852, 0.6609], ["O", 0.8013, 0.1228, 0.96], ["O", 0.1026, 0.3419, 0.8622], ["O", 0.5144, 0.1676, 0.7401], ["Ti", 0.2582, 0.3575, 0.8773], ["O", 0.2059, 0.8362, 0.9601], ["N", 0.6962, 0.7, 0.7099], ["O", 0.5949, 0.6304, 0.9157], ["O", 0.15, 0.7138, 0.7936], ["Al", 0.0684, 0.3323, 0.7449], ["O", 0.087, 0.9763, 0.7605], ["Ti", 0.4771, 0.2404, 0.8757], ["O", 0.9888, 0.2893, 0.709], ["N", 0.6916, 0.1602, 0.7961], ["O", 0.9602, 0.1798, 0.7646], ["Al", 0.0221, 0.0744, 0.7804], ["O", 0.1621, 0.1589, 0.7103], ["Al", 0.3937, 0.4004, 0.7295], ["N", 0.6169, 0.8156, 0.9559], ["O", 0.8328, 0.7542, 0.963], ["Al", 0.6288, 0.4917, 0.9066], ["O", 0.5021, 0.3587, 0.7068], ["O", 0.4391, 0.4665, 0.9605], ["O", 0.1324, 0.6679, 0.709], ["O", 0.746, 0.369, 0.9581], ["O", 0.1387, 0.2848, 0.9606], ["O", 0.3965, 0.172, 0.6632], ["Ti", 0.4706, 0.8397, 0.7495], ["Ti", 0.3055, 0.8374, 0.6865], ["O", 0.6735, 0.8295, 0.6612], ["Ti", 0.293, 0.2695, 0.937], ["O", 0.2675, 0.4592, 0.9174], ["O", 0.4414, 0.5027, 0.8107], ["N", 0.2873, 0.841, 0.8501], ["Al", 0.0825, 0.0008, 0.8916], ["Al", 0.9633, 0.7053, 0.9004], ["O", 0.4652, 0.3402, 0.9122], ["O", 0.6691, 0.9719, 0.7489], ["O", 0.5927, 0.0305, 0.9027], ["O", 0.0022, 0.7074, 0.755], ["Al", 0.5377, 0.4183, 0.7976], ["Al", 0.2112, 0.7047, 0.9377], ["Ti", 0.1205, 0.6305, 0.7498], ["O", 0.8425, 0.3725, 0.8488], ["O", 0.1422, 0.7832, 0.6605], ["Al", 0.8585, 0.6802, 0.7331], ["O", 0.9183, 0.8479, 0.9063], ["Ti", 0.393, 0.5585, 0.7766], ["O", 0.4399, 0.9512, 0.6614], ["Al", 0.529, 0.1371, 0.7779], ["Al", 0.7105, 0.2004, 0.835], ["O", 0.9843, 0.8133, 0.7053], ["Al", 0.0922, 0.3792, 0.9356], ["Ti", 0.4829, 0.6707, 0.6838], ["O", 0.936, 0.6578, 0.8611], ["O", 0.7939, 0.7385, 0.7641], ["Ti", 0.2679, 0.1388, 0.8222], ["N", 0.2952, 0.9772, 0.7099], ["O", 0.4524, 0.814, 0.7094], ["O", 0.9578, 0.4867, 0.6633], ["O", 0.1123, 0.0106, 0.852], ["O", 0.9826, 0.005, 0.6608], ["O", 0.7649, 0.9511, 0.9104], ["O", 0.1585, 0.1838, 0.803], ["Al", 0.8909, 0.4619, 0.9341], ["O", 0.4292, 0.9422, 0.7777], ["O", 0.6749, 0.2182, 0.6931], ["Ti", 0.1371, 0.984, 0.7195], ["O", 0.3475, 0.6676, 0.6608], ["O", 0.0477, 0.6254, 0.9199], ["O", 0.8033, 0.1341, 0.8586], ["O", 0.8631, 0.9653, 0.7137], ["O", 0.1575, 0.3016, 0.6602], ["O", 0.7056, 0.4969, 0.8122], ["Ti", 0.8562, 0.312, 0.6852], ["Ti", 0.3183, 0.8188, 0.8113], ["N", 0.3096, 0.1292, 0.9573], ["O", 0.3175, 0.6466, 0.9578], ["O", 0.3406, 0.8275, 0.9147], ["O", 0.5332, 0.5479, 0.6607], ["O", 0.5457, 0.7243, 0.7609], ["O", 0.8693, 0.1892, 0.6606], ["O", 0.3921, 0.6954, 0.8106], ["O", 0.8425, 0.9614, 0.7916], ["O", 0.6434, 0.4292, 0.8713], ["O", 0.0201, 0.4525, 0.7555], ["Al", 0.6916, 0.9847, 0.8792], ["O", 0.1264, 0.8634, 0.8902], ["Ti", 0.0373, 0.174, 0.6835], ["Ti", 0.7555, 0.79, 0.9311], ["Al", 0.9348, 0.3091, 0.8717], ["O", 0.5388, 0.8507, 0.8622], ["O", 0.2479, 0.3899, 0.7526], ["Ti", 0.6544, 0.504, 0.6845], ["Ti", 0.8258, 0.8393, 0.6818], ["Al", 0.8036, 0.786, 0.8037], ["O", 0.4068, 0.5396, 0.8676], ["Al", 0.4196, 0.9245, 0.8817], ["N", 0.1716, 0.1834, 0.9055], ["O", 0.8047, 0.5568, 0.9164], ["O", 0.6735, 0.4024, 0.6578], ["O", 0.5, 0.466, 0.7615], ["O", 0.827, 0.5427, 0.708]]}, "structure_after_r2scan": {"lattice_angstrom": [[9.567, 5.524, 0.0], [-9.567, 5.524, 0.0], [0.0, 0.0, 45.198]], "sites_fractional": [["Ga", 0.9972, 0.5009, 0.6219], ["Ga", 0.1642, 0.8319, 0.6204], ["Ga", 0.0013, 0.0037, 0.6206], ["Ga", 0.1681, 0.3339, 0.6196], ["Ga", 0.3334, 0.6681, 0.6198], ["Ga", 0.3401, 0.1689, 0.6248], ["Ga", 0.5025, 0.5054, 0.6206], ["Ga", 0.6667, 0.836, 0.6205], ["Ga", 0.4923, 0.9972, 0.6223], ["Ga", 0.6646, 0.341, 0.62], ["Ga", 0.8325, 0.6695, 0.62], ["Ga", 0.834, 0.1694, 0.6201], ["N", 0.1647, 0.6643, 0.6066], ["N", 0.3296, 0.0001, 0.6069], ["N", 0.1715, 0.1671, 0.6075], ["N", 0.334, 0.5011, 0.6066], ["N", 0.5011, 0.8365, 0.6065], ["N", 0.4974, 0.3369, 0.6065], ["N", 0.6682, 0.6712, 0.6057], ["N", 0.8334, 0.0032, 0.6066], ["N", 0.6631, 0.1685, 0.609], ["N", 0.8348, 0.504, 0.6059], ["N", 0.9999, 0.8368, 0.6067], ["N", 0.0009, 0.337, 0.6067], ["Ga", 0.166, 0.666, 0.5635], ["Ga", 0.3327, 0.0006, 0.564], ["Ga", 0.1684, 0.1663, 0.5641], ["Ga", 0.3338, 0.5001, 0.5633], ["Ga", 0.5004, 0.8342, 0.5635], ["Ga", 0.4986, 0.3333, 0.5636], ["Ga", 0.667, 0.6672, 0.5631], ["Ga", 0.8333, 0.0001, 0.5633], ["Ga", 0.6654, 0.1664, 0.5642], ["Ga", 0.834, 0.5008, 0.5632], ["Ga", 0.0001, 0.8339, 0.5634], ["Ga", 0.0005, 0.3346, 0.5634], ["N", 0.0, 0.5, 0.5491], ["N", 0.1667, 0.8333, 0.5491], ["N", 0.0, 0.0, 0.5491], ["N", 0.1667, 0.3333, 0.5491], ["N", 0.3333, 0.6667, 0.5491], ["N", 0.3333, 0.1667, 0.5491], ["N", 0.5, 0.5, 0.5491], ["N", 0.6667, 0.8333, 0.5491], ["N", 0.5, 0.0, 0.5491], ["N", 0.6667, 0.3333, 0.5491], ["N", 0.8333, 0.6667, 0.5491], ["N", 0.8333, 0.1667, 0.5491], ["Ga", 0.0, 0.5, 0.5058], ["Ga", 0.1667, 0.8333, 0.5058], ["Ga", 0.0, 0.0, 0.5058], ["Ga", 0.1667, 0.3333, 0.5058], ["Ga", 0.3333, 0.6667, 0.5058], ["Ga", 0.3333, 0.1667, 0.5058], ["Ga", 0.5, 0.5, 0.5058], ["Ga", 0.6667, 0.8333, 0.5058], ["Ga", 0.5, 0.0, 0.5058], ["Ga", 0.6667, 0.3333, 0.5058], ["Ga", 0.8333, 0.6667, 0.5058], ["Ga", 0.8333, 0.1667, 0.5058], ["N", 0.1667, 0.6667, 0.4917], ["N", 0.3333, 1.0, 0.4917], ["N", 0.1667, 0.1667, 0.4917], ["N", 0.3333, 0.5, 0.4917], ["N", 0.5, 0.8333, 0.4917], ["N", 0.5, 0.3333, 0.4917], ["N", 0.6667, 0.6667, 0.4917], ["N", 0.8333, 1.0, 0.4917], ["N", 0.6667, 0.1667, 0.4917], ["N", 0.8333, 0.5, 0.4917], ["N", 0.0, 0.8333, 0.4917], ["N", 1.0, 0.3333, 0.4917], ["Ga", 0.1667, 0.6667, 0.4484], ["Ga", 0.3333, 1.0, 0.4484], ["Ga", 0.1667, 0.1667, 0.4484], ["Ga", 0.3333, 0.5, 0.4484], ["Ga", 0.5, 0.8333, 0.4484], ["Ga", 0.5, 0.3333, 0.4484], ["Ga", 0.6667, 0.6667, 0.4484], ["Ga", 0.8333, 1.0, 0.4484], ["Ga", 0.6667, 0.1667, 0.4484], ["Ga", 0.8333, 0.5, 0.4484], ["Ga", 0.0, 0.8333, 0.4484], ["Ga", 1.0, 0.3333, 0.4484], ["N", 0.0, 0.5, 0.4342], ["N", 0.1667, 0.8333, 0.4342], ["N", 0.0, 0.0, 0.4342], ["N", 0.1667, 0.3333, 0.4342], ["N", 0.3333, 0.6667, 0.4342], ["N", 0.3333, 0.1667, 0.4342], ["N", 0.5, 0.5, 0.4342], ["N", 0.6667, 0.8333, 0.4342], ["N", 0.5, 0.0, 0.4342], ["N", 0.6667, 0.3333, 0.4342], ["N", 0.8333, 0.6667, 0.4342], ["N", 0.8333, 0.1667, 0.4342], ["Ga", 0.0, 0.5, 0.3909], ["Ga", 0.1667, 0.8333, 0.3909], ["Ga", 0.0, 0.0, 0.3909], ["Ga", 0.1667, 0.3333, 0.3909], ["Ga", 0.3333, 0.6667, 0.3909], ["Ga", 0.3333, 0.1667, 0.3909], ["Ga", 0.5, 0.5, 0.3909], ["Ga", 0.6667, 0.8333, 0.3909], ["Ga", 0.5, 0.0, 0.3909], ["Ga", 0.6667, 0.3333, 0.3909], ["Ga", 0.8333, 0.6667, 0.3909], ["Ga", 0.8333, 0.1667, 0.3909], ["N", 0.1667, 0.6667, 0.3768], ["N", 0.3333, 1.0, 0.3768], ["N", 0.1667, 0.1667, 0.3768], ["N", 0.3333, 0.5, 0.3768], ["N", 0.5, 0.8333, 0.3768], ["N", 0.5, 0.3333, 0.3768], ["N", 0.6667, 0.6667, 0.3768], ["N", 0.8333, 1.0, 0.3768], ["N", 0.6667, 0.1667, 0.3768], ["N", 0.8333, 0.5, 0.3768], ["N", 0.0, 0.8333, 0.3768], ["N", 1.0, 0.3333, 0.3768], ["H", 0.3333, 1.0, 0.3542], ["H", 0.1667, 0.1667, 0.3542], ["H", 0.3333, 0.5, 0.3542], ["H", 0.5, 0.8333, 0.3542], ["H", 0.6667, 0.6667, 0.3542], ["H", 0.6667, 0.1667, 0.3542], ["H", 0.8333, 0.5, 0.3542], ["H", 0.0, 0.8333, 0.3542], ["H", 1.0, 0.3333, 0.3542], ["Ga", 0.0017, 0.4943, 0.9997], ["Ga", 0.1719, 0.8333, 0.0007], ["Ga", 0.002, 0.0, 0.0063], ["Ga", 0.1633, 0.3281, 0.0007], ["Ga", 0.333, 0.6642, 0.9992], ["Ga", 0.3348, 0.1607, 0.9985], ["Ga", 0.4906, 0.4905, 0.9992], ["Ga", 0.6625, 0.8304, 0.9989], ["Ga", 0.5025, 0.0022, 0.001], ["Ga", 0.6789, 0.3386, 0.9958], ["Ga", 0.83, 0.6718, 0.9986], ["Ga", 0.8332, 0.165, 0.9992], ["N", 0.1668, 0.6634, 0.0138], ["N", 0.3354, 0.9988, 0.0152], ["N", 0.1709, 0.1656, 0.015], ["N", 0.328, 0.4969, 0.0146], ["N", 0.497, 0.8319, 0.0141], ["N", 0.5045, 0.3299, 0.012], ["N", 0.6583, 0.6611, 0.0135], ["N", 0.8329, 0.9971, 0.0141], ["N", 0.6699, 0.1695, 0.0138], ["N", 0.8402, 0.5087, 0.0129], ["N", 0.0035, 0.8331, 0.0139], ["N", 0.9974, 0.328, 0.0148], ["Ga", 0.1668, 0.6656, 0.057], ["Ga", 0.334, 0.0004, 0.0577], ["Ga", 0.169, 0.1682, 0.0582], ["Ga", 0.333, 0.5003, 0.0574], ["Ga", 0.499, 0.8329, 0.0572], ["Ga", 0.5017, 0.333, 0.056], ["Ga", 0.665, 0.6656, 0.0568], ["Ga", 0.8317, 0.9999, 0.0578], ["Ga", 0.6672, 0.1681, 0.0568], ["Ga", 0.834, 0.501, 0.0564], ["Ga", 0.0003, 0.8315, 0.0578], ["Ga", 0.9994, 0.3326, 0.0575], ["N", 0.0, 0.5, 0.0716], ["N", 0.1667, 0.8333, 0.0716], ["N", 0.0, 0.0, 0.0716], ["N", 0.1667, 0.3333, 0.0716], ["N", 0.3333, 0.6667, 0.0716], ["N", 0.3333, 0.1667, 0.0716], ["N", 0.5, 0.5, 0.0716], ["N", 0.6667, 0.8333, 0.0716], ["N", 0.5, 0.0, 0.0716], ["N", 0.6667, 0.3333, 0.0716], ["N", 0.8333, 0.6667, 0.0716], ["N", 0.8333, 0.1667, 0.0716], ["Ga", 0.0, 0.5, 0.1149], ["Ga", 0.1667, 0.8333, 0.1149], ["Ga", 0.0, 0.0, 0.1149], ["Ga", 0.1667, 0.3333, 0.1149], ["Ga", 0.3333, 0.6667, 0.1149], ["Ga", 0.3333, 0.1667, 0.1149], ["Ga", 0.5, 0.5, 0.1149], ["Ga", 0.6667, 0.8333, 0.1149], ["Ga", 0.5, 0.0, 0.1149], ["Ga", 0.6667, 0.3333, 0.1149], ["Ga", 0.8333, 0.6667, 0.1149], ["Ga", 0.8333, 0.1667, 0.1149], ["N", 0.1667, 0.6667, 0.1291], ["N", 0.3333, 1.0, 0.1291], ["N", 0.1667, 0.1667, 0.1291], ["N", 0.3333, 0.5, 0.1291], ["N", 0.5, 0.8333, 0.1291], ["N", 0.5, 0.3333, 0.1291], ["N", 0.6667, 0.6667, 0.1291], ["N", 0.8333, 1.0, 0.1291], ["N", 0.6667, 0.1667, 0.1291], ["N", 0.8333, 0.5, 0.1291], ["N", 0.0, 0.8333, 0.1291], ["N", 1.0, 0.3333, 0.1291], ["Ga", 0.1667, 0.6667, 0.1724], ["Ga", 0.3333, 1.0, 0.1724], ["Ga", 0.1667, 0.1667, 0.1724], ["Ga", 0.3333, 0.5, 0.1724], ["Ga", 0.5, 0.8333, 0.1724], ["Ga", 0.5, 0.3333, 0.1724], ["Ga", 0.6667, 0.6667, 0.1724], ["Ga", 0.8333, 1.0, 0.1724], ["Ga", 0.6667, 0.1667, 0.1724], ["Ga", 0.8333, 0.5, 0.1724], ["Ga", 0.0, 0.8333, 0.1724], ["Ga", 1.0, 0.3333, 0.1724], ["N", 0.0, 0.5, 0.1865], ["N", 0.1667, 0.8333, 0.1865], ["N", 0.0, 0.0, 0.1865], ["N", 0.1667, 0.3333, 0.1865], ["N", 0.3333, 0.6667, 0.1865], ["N", 0.3333, 0.1667, 0.1865], ["N", 0.5, 0.5, 0.1865], ["N", 0.6667, 0.8333, 0.1865], ["N", 0.5, 0.0, 0.1865], ["N", 0.6667, 0.3333, 0.1865], ["N", 0.8333, 0.6667, 0.1865], ["N", 0.8333, 0.1667, 0.1865], ["Ga", 0.0, 0.5, 0.2298], ["Ga", 0.1667, 0.8333, 0.2298], ["Ga", 0.0, 0.0, 0.2298], ["Ga", 0.1667, 0.3333, 0.2298], ["Ga", 0.3333, 0.6667, 0.2298], ["Ga", 0.3333, 0.1667, 0.2298], ["Ga", 0.5, 0.5, 0.2298], ["Ga", 0.6667, 0.8333, 0.2298], ["Ga", 0.5, 0.0, 0.2298], ["Ga", 0.6667, 0.3333, 0.2298], ["Ga", 0.8333, 0.6667, 0.2298], ["Ga", 0.8333, 0.1667, 0.2298], ["N", 0.1667, 0.6667, 0.244], ["N", 0.3333, 1.0, 0.244], ["N", 0.1667, 0.1667, 0.244], ["N", 0.3333, 0.5, 0.244], ["N", 0.5, 0.8333, 0.244], ["N", 0.5, 0.3333, 0.244], ["N", 0.6667, 0.6667, 0.244], ["N", 0.8333, 1.0, 0.244], ["N", 0.6667, 0.1667, 0.244], ["N", 0.8333, 0.5, 0.244], ["N", 0.0, 0.8333, 0.244], ["N", 1.0, 0.3333, 0.244], ["H", 0.3333, 1.0, 0.2666], ["H", 0.1667, 0.1667, 0.2666], ["H", 0.3333, 0.5, 0.2666], ["H", 0.5, 0.8333, 0.2666], ["H", 0.6667, 0.6667, 0.2666], ["H", 0.6667, 0.1667, 0.2666], ["H", 0.8333, 0.5, 0.2666], ["H", 0.0, 0.8333, 0.2666], ["H", 1.0, 0.3333, 0.2666], ["Ti", 0.4796, 0.1778, 0.7002], ["O", 0.0317, 0.4727, 0.9593], ["Al", 0.4052, 0.5689, 0.9364], ["O", 0.9334, 0.3472, 0.9098], ["Al", 0.9865, 0.6599, 0.683], ["N", 0.3322, 0.2607, 0.8546], ["O", 0.299, 0.6688, 0.757], ["Al", 0.7726, 0.0936, 0.7751], ["O", 0.511, 0.0231, 0.9595], ["O", 0.6685, 0.7348, 0.831], ["O", 0.3914, 0.5396, 0.7086], ["O", 0.5421, 0.1612, 0.8516], ["Ti", 0.4902, 0.676, 0.8414], ["Ti", 0.3554, 0.9982, 0.9377], ["Ti", 0.7328, 0.8466, 0.7453], ["Ti", 0.0986, 0.8358, 0.8477], ["Al", 0.7778, 0.502, 0.8475], ["O", 0.4448, 0.2348, 0.7978], ["Al", 0.0749, 0.8371, 0.784], ["O", 0.3778, 0.0673, 0.8988], ["O", 0.9548, 0.7974, 0.8128], ["O", 0.2193, 0.9596, 0.8079], ["Ti", 0.6753, 0.0167, 0.939], ["O", 0.8406, 0.6856, 0.6612], ["O", 0.8249, 0.155, 0.9585], ["O", 0.0903, 0.3406, 0.8616], ["O", 0.5016, 0.1721, 0.7403], ["Ti", 0.2455, 0.3558, 0.8768], ["O", 0.2089, 0.8348, 0.9608], ["N", 0.6955, 0.7009, 0.7112], ["O", 0.5797, 0.6309, 0.9182], ["O", 0.1457, 0.7189, 0.7928], ["Al", 0.0649, 0.3417, 0.7448], ["O", 0.0794, 0.9777, 0.7598], ["Ti", 0.4645, 0.2398, 0.8754], ["O", 0.9871, 0.2969, 0.7087], ["N", 0.6829, 0.1657, 0.795], ["O", 0.9559, 0.1919, 0.7646], ["Al", 0.0069, 0.0726, 0.7782], ["O", 0.1583, 0.1655, 0.7107], ["Al", 0.3886, 0.4054, 0.7295], ["N", 0.6491, 0.8541, 0.9582], ["O", 0.8253, 0.7406, 0.9617], ["Al", 0.6157, 0.4947, 0.9063], ["O", 0.5, 0.3658, 0.7071], ["O", 0.4223, 0.4538, 0.9608], ["O", 0.1305, 0.6753, 0.7087], ["O", 0.7414, 0.3737, 0.9581], ["O", 0.1299, 0.2762, 0.9612], ["O", 0.3927, 0.1764, 0.6634], ["Ti", 0.4661, 0.8459, 0.7484], ["Ti", 0.3012, 0.8431, 0.6864], ["O", 0.6699, 0.8321, 0.6619], ["Ti", 0.2792, 0.2569, 0.9368], ["O", 0.2443, 0.4468, 0.9173], ["O", 0.4342, 0.5072, 0.8112], ["N", 0.2789, 0.8444, 0.8496], ["Al", 0.0691, 0.9961, 0.8915], ["Al", 0.9516, 0.7047, 0.9006], ["O", 0.4528, 0.3408, 0.9116], ["O", 0.6602, 0.9796, 0.7465], ["O", 0.5849, 0.0308, 0.9027], ["O", 0.9972, 0.7123, 0.7545], ["Al", 0.5236, 0.4197, 0.7977], ["Al", 0.2029, 0.6992, 0.9379], ["Ti", 0.1167, 0.6376, 0.7496], ["O", 0.8308, 0.3737, 0.8483], ["O", 0.1385, 0.7872, 0.6603], ["Al", 0.8484, 0.6784, 0.7332], ["O", 0.9071, 0.8456, 0.9067], ["Ti", 0.3882, 0.5675, 0.7764], ["O", 0.4371, 0.9553, 0.6612], ["Al", 0.5187, 0.1407, 0.7779], ["Al", 0.7005, 0.201, 0.834], ["O", 0.9789, 0.8152, 0.7051], ["Al", 0.0673, 0.3581, 0.9361], ["Ti", 0.4824, 0.6757, 0.6837], ["O", 0.9244, 0.6566, 0.8613], ["O", 0.778, 0.7192, 0.7655], ["Ti", 0.2498, 0.1354, 0.8224], ["N", 0.2897, 0.9818, 0.7096], ["O", 0.4431, 0.8152, 0.7088], ["O", 0.9575, 0.4917, 0.6632], ["O", 0.1017, 0.0089, 0.852], ["O", 0.9812, 0.0118, 0.6618], ["O", 0.7646, 0.9598, 0.9091], ["O", 0.1377, 0.1751, 0.803], ["Al", 0.8826, 0.4628, 0.9334], ["O", 0.4234, 0.9466, 0.7771], ["O", 0.6722, 0.2203, 0.6951], ["Ti", 0.1303, 0.9882, 0.7188], ["O", 0.3473, 0.6686, 0.6603], ["O", 0.0364, 0.6286, 0.9211], ["O", 0.7914, 0.1349, 0.8577], ["O", 0.8622, 0.968, 0.716], ["O", 0.1576, 0.3089, 0.6601], ["O", 0.7024, 0.5203, 0.8123], ["Ti", 0.8515, 0.3175, 0.6856], ["Ti", 0.3132, 0.8237, 0.8107], ["N", 0.3051, 0.1227, 0.9572], ["O", 0.3238, 0.6512, 0.9569], ["O", 0.328, 0.824, 0.9142], ["O", 0.5326, 0.5503, 0.6608], ["O", 0.5423, 0.7319, 0.7607], ["O", 0.8646, 0.1941, 0.6609], ["O", 0.3871, 0.7002, 0.8105], ["O", 0.823, 0.9567, 0.7826], ["O", 0.6264, 0.4352, 0.8701], ["O", 0.0134, 0.4601, 0.7551], ["Al", 0.6818, 0.9852, 0.8786], ["O", 0.1149, 0.8604, 0.8896], ["Ti", 0.0364, 0.1817, 0.6832], ["Ti", 0.7484, 0.7946, 0.9326], ["Al", 0.923, 0.3082, 0.8709], ["O", 0.5274, 0.8511, 0.8622], ["O", 0.2433, 0.3973, 0.7525], ["Ti", 0.6536, 0.5078, 0.6845], ["Ti", 0.8182, 0.8389, 0.6847], ["Al", 0.7758, 0.7101, 0.8056], ["O", 0.3956, 0.5398, 0.8685], ["Al", 0.4102, 0.9195, 0.8815], ["N", 0.1563, 0.1772, 0.9057], ["O", 0.7913, 0.5497, 0.9146], ["O", 0.6718, 0.3995, 0.6587], ["O", 0.4919, 0.4703, 0.762], ["O", 0.8256, 0.5435, 0.708]]}, "definitions": "The barrier for holes is the channel's valence edge less the insulator's, and that for electrons is the insulator's conduction edge less the channel's. By our own rule, the glass's valence edge passes over one filled level for every 20 anions, which in oxides usually puts it 0.2 to 0.7 eV under the highest, and with nitrogen can put it further. Its conduction edge passes over up to as many empty levels that are spread over fewer than ten atoms.", "run_times": ["r²SCAN and HSE06 on the channel's crystal (4 atoms): 11 s on 16 vCPUs (Intel Xeon).", "melt, quench and vibrations of the glass with PET-MAD, 6 runs (112 atoms): 2,227 to 2,305 s each on 4 vCPUs (AMD EPYC).", "r²SCAN relaxation of the glass in the DFT code, 6 runs (112 atoms): 220 to 938 s each on 16 vCPUs (AMD EPYC).", "levels of the glass in the DFT code, once with HSE06 and twice with dielectric-dependent PBE0, 6 runs (112 atoms): 280 to 652 s each on 16 vCPUs (AMD EPYC).", "melt and quench of the insulator on the channel with PET-MAD, 10 runs (294 atoms): 1,378 to 2,989 s each on 16 vCPUs (AMD EPYC).", "r²SCAN relaxation of the stack in the DFT code, 10 runs (384 atoms): 382 to 1,257 s each on 16 vCPUs (AMD EPYC, Intel Xeon)."]}